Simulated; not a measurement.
{"formula": "C3H9B3Cl9N3Si3", "space_group": "R3c", "property": "electric field gradients and quadrupole couplings", "method": {"name": "r²SCAN+rVV10", "program": "dft", "known_error": "In our tests on 74 crystals, 83 quadrupole couplings of various elements lay typically 10% from the measured ones, and within 25% four times in five, though small ones can be far off."}, "notes": ["The gradients are for atoms at rest. Vzz is the tensor's principal value of largest size. A coupling is the size of eQVzz/h, for the isotope's tabulated quadrupole moment Q (Stone, IAEA, INDC(NDS)-0833, 2021). A site's number counts its element's sites in the structure's order.", "Our tests had no ²H, and no ¹⁴N in a molecule. Where water or a CH₃, NH₃ or NH₄ group turns, a measured coupling is an average, and can be far smaller.", "The remaining notes are on the crystal's structure and ground state.", "In a crystal of molecules, the gap in r²SCAN+rVV10 was typically 35 to 45% narrower than by G₀W₀ in our tests."], "values": {"sites": {"Si": {"Vzz_1e21_V_per_m2": -6.01, "asymmetry": 0.05}, "B": {"Vzz_1e21_V_per_m2": 3.1, "asymmetry": 0.02, "isotope": "11B", "quadrupole_coupling_size_MHz": 3.04, "highest_NQR_line_MHz": 1.52}, "C": {"Vzz_1e21_V_per_m2": -1.2, "asymmetry": 0.16}, "N": {"Vzz_1e21_V_per_m2": 3.53, "asymmetry": 0.5, "isotope": "14N", "quadrupole_coupling_size_MHz": 1.75, "highest_NQR_line_MHz": 1.53}, "H1": {"Vzz_1e21_V_per_m2": 2.78, "asymmetry": 0.03, "isotope": "2H", "quadrupole_coupling_size_MHz": 0.192, "highest_NQR_line_MHz": 0.145}, "H2": {"Vzz_1e21_V_per_m2": 3.78, "asymmetry": 0.11, "isotope": "2H", "quadrupole_coupling_size_MHz": 0.261, "highest_NQR_line_MHz": 0.203}, "H3": {"Vzz_1e21_V_per_m2": 2.81, "asymmetry": 0.02, "isotope": "2H", "quadrupole_coupling_size_MHz": 0.194, "highest_NQR_line_MHz": 0.147}, "Cl1": {"Vzz_1e21_V_per_m2": 19.6, "asymmetry": 0.06, "Vzz_axis": "at right angles to c (towards a neighbouring Si)", "isotope": "35Cl", "quadrupole_coupling_size_MHz": 38.7, "highest_NQR_line_MHz": 19.3}, "Cl2": {"Vzz_1e21_V_per_m2": 19.1, "asymmetry": 0.08, "Vzz_axis": "towards a neighbouring Si", "isotope": "35Cl", "quadrupole_coupling_size_MHz": 37.7, "highest_NQR_line_MHz": 18.9}, "Cl3": {"Vzz_1e21_V_per_m2": 19.6, "asymmetry": 0.04, "Vzz_axis": "towards a neighbouring Si", "isotope": "35Cl", "quadrupole_coupling_size_MHz": 38.7, "highest_NQR_line_MHz": 19.3}}}, "structure": {"cell": {"a": 16.806, "c": 11.931}, "sites": [["Si", "18b", 0.0162, 0.2253, 0], ["B", "18b", 0.002, 0.0873, 0.8501], ["C", "18b", 0.0043, 0.1825, 0.8564], ["N", "18b", 0.0846, 0.002, 0.3493], ["H", "18b", 0.0627, 0.2362, 0.8098], ["H", "18b", 0.1455, 0.0038, 0.3509], ["H", "18b", 0.1553, 0.4303, 0.4891], ["Cl", "18b", 0.029, 0.3534, 0.007], ["Cl", "18b", 0.0967, 0.5355, 0.2403], ["Cl", "18b", 0.1947, 0.4338, 0.7629]], "relaxed_in": "r²SCAN+rVV10", "starting_structure": "a measured one from the Crystallography Open Database"}, "ground_state": {"method": "r²SCAN+rVV10", "program": "dft", "energy_above_hull_meV_per_atom": 59, "magnetic_order": "none"}, "notes_on_the_results": {"notes": ["By Löwdin's projections, Cl1's p orbital along the axis of Vzz holds 1.57 electrons, and the two across it 1.91 each on average; Cl2's p orbital along the axis of Vzz holds 1.56 electrons, and the two across it 1.91 each on average; Cl3's p orbital along the axis of Vzz holds 1.56 electrons, and the two across it 1.91 each on average. These counts move charge from anions to cations, so they compare only between sites with like neighbours, and to about 0.03 electron. In our tests such counts followed large changes of a gradient, but not always those of about 10%.", "The remaining notes are on the crystal's structure and ground state.", "Its volume ends 7% smaller than in the measured structure from which it began. The calculation leaves out thermal and zero-point expansion."]}, "run_times": {"this_property": ["r²SCAN+rVV10 single point with electric field gradients (60 atoms, 54 k-points): 44 s on 16 vCPUs (Intel Xeon).", "r²SCAN+rVV10 single point (60 atoms, 54 k-points): 63 s on 16 vCPUs (Intel Xeon).", "Together these used 29 vCPU-minutes."]}}